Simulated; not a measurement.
{"formula": "Sc2Mo4Al3C3", "space_group": "C2/c", "property": "orbital make-up of the electronic states", "method": {"name": "r²SCAN, with Löwdin's projections of the states", "program": "our DFT code", "known_error": "In our tests on 61 crystals, our DFT code and VASP agreed within 0.05 eV on a centre and 1 point on a share nine times in ten, but another choice of orbitals often changes a share by 10 to 60% of itself, and typically moves a centre by 0.1 eV, or by 0.3 for an early metal's d and 0.7 for a metal's p."}, "notes": ["Our DFT code projects the states on free atoms' orbitals, made orthogonal by Löwdin's method, and our own script averages over energy, so counts and shares are approximate.", "A shell's centre is the mean energy of the middle 80% of its filled states, over all its element's atoms, and its marks are the means around their 10% and 90% points. Its count includes its share of the bonds, so a formally empty shell has one too.", "Energies are from the Fermi level, and states are counted down to −17 eV. A shell may have gaps between its marks, so its centre is a mean and needn't be a level. Weight in a distant band can pull a mark far out, and the centre too.", "Densities of states are of both spins, and are converged to about 5%, except beside narrow peaks and in dips. Those at the Fermi level are averaged over about 0.1 eV, so beside a steep edge they take in its tail.", "The rest of the states lies in shells that aren't named, such as most elements' outer s, or in no orbital, as between the atoms. Most metals' empty p shells aren't projected on, so their neighbours' counts and shares take in part of that weight.", "The d shell of Sc is wide enough to take in part of the neighbours' states, so its weight in the filled states and at the Fermi level can be too high."], "values": {"filled_shells": {"Sc 3d": {"electrons_per_atom": 1.8, "centre_eV": -2.34, "lower_mark_eV": -7.0, "upper_mark_eV": -0.3}, "Mo 4d": {"electrons_per_atom": 5.2, "centre_eV": -3.27, "lower_mark_eV": -7.3, "upper_mark_eV": -0.5}, "Al 3p": {"electrons_per_atom": 2.4, "centre_eV": -3.23, "lower_mark_eV": -7.0, "upper_mark_eV": -1.0}, "C 2p": {"electrons_per_atom": 3.1, "centre_eV": -4.68, "lower_mark_eV": -6.1, "upper_mark_eV": -2.5}}, "states_at_the_fermi_level_per_eV_per_atom": 0.6, "mean_states_per_eV_per_atom_in_ranges_from_the_fermi_level": {"−1.5 to 0 eV": 0.47, "−0.3 to 0 eV": 0.59, "0 to 0.3 eV": 0.55, "0 to 1.5 eV": 0.46}, "shares_at_the_fermi_level_percent": {"Mo 4d": 62, "Sc 3d": 16, "Al 3p": 10, "C 2p": 5, "the rest": 7}, "states_at_the_fermi_level_per_eV_per_atom_of_its_element": {"Sc 3d": 0.58, "Mo 4d": 1.11, "Al 3p": 0.23, "C 2p": 0.12}}, "structure": {"cell": {"a": 9.322, "b": 5.398, "c": 13.916, "beta": 103.6}, "sites": [["Sc", "8f", 0.0414, 0.0809, 0.8893], ["Mo", "8f", 0.1103, 0.4054, 0.0789], ["Mo", "8f", 0.2281, 0.422, 0.4213], ["Al", "4e", 0, 0.4262, 0.25], ["Al", "8f", 0.2436, 0.1557, 0.2515], ["C", "4c", 0.25, 0.25, 0], ["C", "8f", 0.0842, 0.2524, 0.4999]], "relaxed_in": "r²SCAN", "starting_structure": "a calculated one from the Open Quantum Materials Database"}, "ground_state": {"method": "r²SCAN", "program": "our DFT code", "energy_above_hull_meV_per_atom": 0, "magnetic_order": "none"}, "notes_on_the_results": {"notes": ["Within 1.5 eV of the Fermi level the density of states, per eV and atom and averaged over about 0.1 eV, is highest (0.60) at +0.05 eV. Within 1.5 eV of the Fermi level it is lowest (0.32) at −0.85 eV."]}, "run_times": {"this_property": ["Our DFT code, r²SCAN single point with density of states (24 atoms, 8×8×8 k-mesh, 15×15×15 k-mesh for the density of states): 5.9 min on 16 vCPUs (Intel Xeon)."]}}